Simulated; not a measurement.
{"material": "amorphous SiO₂/largely crystalline HfO₂ with an oxide layer of 75% Tl and 25% Sc", "family": "dipole layers between amorphous silica and largely crystalline hafnia", "design": {"dopant": "Sc", "codopant": "Tl", "share": 75}, "added_cations_1e14_per_cm2": {"Sc": 1.81, "Tl": 5.44}, "method": "Learned potentials made this structure. NEP89 quenched the two films, and PET-MAD relaxed them, and then, with every mass set to 25 u, melted the middle of the stack at 5000 K, held it at 3200 K for 4.5 ps, cooled it to 1400 K in 9 ps and then to 100 K, and relaxed it. r²SCAN at 500 eV (PAW, Γ point, dipole correction) then relaxed it for up to 12 steps, towards 0.12 eV/Å. Atoms tagged 0 stayed where the potentials put them, and those tagged 2 moved as one body. The undoped stacks' and crystalline oxides' values were calculated beforehand in the DFT code, with the same PAW files. A threshold shift is the vacuum step of a blank, which is the same stack with a layer of HfO₂, less this stack's.", "check_against_measurements": "This method missed its check: for six elements, differences between mean shifts were 0.32 V off, where 0.25 was allowed and predicting no change gives 0.44. That supports a large change's direction, and not its size. The other quantities are unchecked. Measured with Sc alone, in other stacks: −0.05 V for a whole film of its oxide, with fixed charge taken out (Adachi et al., ECS Transactions 11(4), 157, 2007). No measured shift was compared for Tl.", "limits": "There is no silicon channel, gate metal or fixed charge, and the layer was put at the interface by hand. The potentials have no explicit long-range electrostatics. PET-MAD's energies favour large dipoles more than r²SCAN's do, so it probably exaggerates differences between layers. The slab's free faces can set its gap. The melt's height is fixed by an assumed volume for each oxide, which the added thickness mostly repeats.", "note": "This is one small glass. Its step scatters from glass to glass by 0.6 to 1.2 V, depending on the layer, so only the mean of many is a prediction. A state's shares are as the DFT code divides it among the atoms, and another division would give other shares.", "zero_of_the_shifts": "The blank only adds HfO₂ to HfO₂, which should shift nothing, yet its vacuum step lies 0.26 ± 0.05 V from that of the stack with no layer, for an unknown cause. So the zero of these shifts is unsure by about that much, and those from the blank were mostly more negative than the measured ones.", "threshold_shift_of_all_cells_V": {"mean": -1.043, "standard_error": 0.072, "cells": 125, "mean_from_the_stack_with_no_layer": -0.776}, "r2SCAN": {"vacuum_step_hafnia_less_silica_eV": 0.281, "slab_gap_eV": 3.145, "highest_filled_state_shares": {"O": 0.64, "Si": 0.01, "Hf": 0.02, "Tl": 0.32, "Sc": 0.01}, "lowest_empty_state_shares": {"O": 0.34, "Si": 0.02, "Hf": 0.06, "Tl": 0.58, "Sc": 0.01}, "threshold_shift_V": -1.699, "largest_force_left_eV_per_angstrom": 0.346, "dopants": {"Sc": {"effective_coordination_number": 5.53, "oxygen_bond_angstrom": 2.125, "share_of_its_oxygens_on_Si": 0.27, "share_of_its_oxygens_on_Hf": 0.73}, "Tl": {"effective_coordination_number": 3.77, "oxygen_bond_angstrom": 2.668, "share_of_its_oxygens_on_Si": 0.59, "share_of_its_oxygens_on_Hf": 0.5}}, "Si_O_Si_bridges": 45, "oxygens_on_one_Si": 6, "O_O_bonds": 0}, "structure_from_the_learned_potentials": {"cell_angstrom": [10.5, 10.5, 29.0], "elements": "O O O O O O Si O O O O O Si Si O O Si O O Si O O Si Si O O O Si O Si Si O O O O O Si O O O Si O O Si Si Si O Si Si Si Si Si O O Si Si O O O O O Si O O Si O O O O O O O Hf O Hf Hf O Hf Hf Hf O Hf O O O O O O O Hf Hf O Hf Hf O O O O Hf O O O Hf O O O O Hf O O O O O Hf O O O Hf Hf Hf O Hf O O O Hf Hf O O O O O O O O O O Hf Hf O O O Hf O Tl Tl Tl O O Sc Tl Tl O Sc Tl O O O", "tags": "11011101000011110100001111110101011001101010001011111001111110011000000121112121222212212121211121221121211211122111211112222122112212222121112211111111111111", "positions_angstrom": [[0.343, 4.333, 12.197], [9.048, 1.094, 16.417], [5.738, 10.232, 6.318], [5.857, 5.115, 13.174], [3.353, 5.064, 13.704], [4.45, 1.268, 10.543], [6.43, 6.566, 7.546], [10.134, 6.705, 11.76], [1.25, 0.537, 7.431], [0.655, 1.933, 5.311], [3.642, 8.702, 6.756], [6.142, 5.999, 9.068], [7.346, 6.168, 10.286], [3.222, 6.966, 10.553], [10.062, 1.334, 9.119], [2.221, 10.318, 10.1], [0.728, 7.141, 7.947], [2.318, 2.146, 9.301], [9.621, 7.134, 5.401], [8.644, 1.46, 8.286], [10.139, 5.967, 7.705], [3.02, 0.403, 5.638], [4.406, 5.125, 12.479], [10.21, 2.933, 12.646], [4.436, 6.437, 11.498], [8.934, 2.562, 11.714], [8.591, 7.221, 9.815], [2.499, 6.095, 14.678], [0.461, 9.756, 5.206], [1.644, 9.516, 11.374], [0.999, 1.764, 8.468], [2.092, 5.825, 10.98], [2.16, 6.698, 7.295], [0.778, 7.425, 9.512], [7.011, 6.906, 11.71], [4.944, 6.432, 6.832], [1.363, 0.512, 5.815], [7.716, 2.336, 9.346], [6.176, 7.679, 14.062], [7.773, 0.113, 8.059], [3.294, 0.873, 9.512], [8.379, 9.39, 5.889], [8.161, 5.845, 14.041], [7.14, 9.61, 6.946], [4.124, 10.233, 6.696], [3.674, 7.267, 7.467], [4.173, 3.838, 11.528], [10.28, 2.947, 6.296], [10.013, 7.693, 10.518], [6.876, 6.411, 13.306], [2.105, 1.308, 13.325], [7.642, 2.988, 10.842], [1.278, 6.421, 13.602], [0.056, 8.493, 7.352], [9.87, 8.713, 5.899], [4.68, 2.322, 11.742], [0.978, 1.946, 12.343], [0.052, 9.146, 11.134], [7.677, 4.617, 10.651], [3.303, 7.48, 14.909], [9.8, 2.924, 14.191], [9.252, 5.818, 6.348], [8.962, 2.128, 6.834], [2.669, 8.252, 11.373], [0.912, 5.8, 12.138], [9.746, 4.379, 5.705], [3.961, 7.389, 9.062], [6.796, 8.162, 7.61], [7.65, 5.815, 6.754], [4.055, 0.388, 8.189], [0.745, 3.134, 7.611], [3.712, 1.739, 12.97], [5.292, 6.627, 22.264], [0.014, 6.716, 18.144], [5.257, 0.168, 18.156], [8.766, 5.567, 18.433], [5.291, 2.743, 23.738], [7.103, 8.26, 19.647], [3.541, 4.039, 23.368], [10.303, 2.541, 16.099], [1.792, 2.744, 23.74], [7.043, 9.29, 23.365], [0.042, 0.261, 21.979], [7.042, 2.79, 21.783], [8.847, 9.347, 19.884], [5.294, 7.996, 23.735], [5.291, 10.436, 23.79], [3.562, 1.613, 18.144], [3.54, 2.789, 21.783], [0.103, 2.999, 19.699], [3.542, 9.29, 23.365], [7.192, 9.598, 18.033], [7.039, 4.04, 23.368], [1.826, 0.341, 18.648], [5.304, 9.372, 19.705], [5.31, 4.144, 19.922], [3.542, 0.262, 21.976], [9.647, 4.167, 17.027], [8.79, 6.626, 22.266], [0.045, 8.04, 21.779], [1.754, 9.412, 20.067], [8.832, 1.593, 19.966], [0.042, 9.287, 23.366], [1.798, 1.67, 20.19], [3.543, 5.512, 21.978], [0.547, 1.937, 17.962], [5.263, 1.638, 20.123], [1.791, 6.626, 22.263], [8.826, 6.836, 20.144], [1.926, 5.437, 16.016], [8.93, 4.129, 19.81], [8.792, 7.995, 23.736], [8.791, 10.436, 23.794], [6.957, 2.932, 19.609], [3.314, 9.622, 18.102], [3.675, 7.004, 18.041], [0.043, 2.787, 21.786], [8.721, 0.308, 18.349], [0.066, 8.197, 19.639], [3.603, 3.036, 19.622], [6.858, 1.579, 18.095], [5.293, 1.376, 22.265], [3.543, 8.039, 21.781], [1.791, 5.185, 23.791], [5.291, 5.186, 23.792], [5.345, 5.626, 18.381], [1.792, 1.376, 22.267], [8.793, 2.745, 23.74], [7.031, 4.368, 18.119], [5.305, 6.882, 20.101], [8.788, 5.186, 23.794], [7.04, 5.512, 21.978], [1.857, 6.895, 20.043], [7.045, 8.04, 21.78], [1.791, 7.994, 23.734], [7.044, 0.264, 21.977], [1.793, 10.435, 23.793], [3.518, 8.234, 19.658], [0.041, 4.04, 23.369], [6.328, 2.446, 11.729], [3.679, 4.398, 18.061], [1.644, 4.189, 19.501], [8.794, 1.377, 22.268], [0.039, 5.512, 21.98], [1.728, 9.33, 15.665], [7.035, 4.005, 15.518], [3.829, 3.109, 15.929], [1.712, 1.558, 14.873], [1.983, 10.219, 12.814], [2.022, 5.738, 18.158], [7.011, 0.466, 15.009], [5.383, 9.134, 12.252], [0.104, 9.779, 18.126], [5.063, 7.735, 15.829], [9.677, 7.086, 15.297], [5.236, 9.774, 16.307], [7.186, 6.886, 18.178], [5.485, 5.899, 16.339]]}, "structure_after_r2SCAN": {"cell_angstrom": [10.5, 10.5, 29.0], "elements": "O O O O O O Si O O O O O Si Si O O Si O O Si O O Si Si O O O Si O Si Si O O O O O Si O O O Si O O Si Si Si O Si Si Si Si Si O O Si Si O O O O O Si O O Si O O O O O O O Hf O Hf Hf O Hf Hf Hf O Hf O O O O O O O Hf Hf O Hf Hf O O O O Hf O O O Hf O O O O Hf O O O O O Hf O O O Hf Hf Hf O Hf O O O Hf Hf O O O O O O O O O O Hf Hf O O O Hf O Tl Tl Tl O O Sc Tl Tl O Sc Tl O O O", "tags": "11011101000011110100001111110101011001101010001011111001111110011000000121112121222212212121211121221121211211122111211112222122112212222121112211111111111111", "positions_angstrom": [[0.389, 4.321, 12.153], [9.978, 0.345, 16.027], [5.738, 10.232, 6.318], [6.011, 4.947, 13.004], [3.505, 4.753, 13.393], [4.572, 1.184, 10.435], [6.43, 6.566, 7.546], [10.346, 6.762, 11.843], [1.25, 0.537, 7.431], [0.655, 1.933, 5.311], [3.642, 8.702, 6.756], [6.142, 5.999, 9.068], [7.417, 6.128, 10.251], [3.284, 6.914, 10.547], [10.07, 1.311, 9.102], [2.28, 10.228, 10.003], [0.728, 7.141, 7.947], [2.317, 2.107, 9.323], [9.621, 7.134, 5.401], [8.644, 1.46, 8.286], [10.139, 5.967, 7.705], [3.02, 0.403, 5.638], [4.594, 4.988, 12.25], [10.421, 2.882, 12.635], [4.539, 6.387, 11.423], [9.094, 2.532, 11.74], [8.705, 7.151, 9.826], [2.864, 5.711, 14.559], [0.461, 9.756, 5.206], [1.709, 9.45, 11.282], [0.999, 1.764, 8.468], [2.174, 5.76, 10.951], [2.16, 6.698, 7.295], [0.832, 7.392, 9.506], [7.103, 6.833, 11.664], [4.944, 6.432, 6.832], [1.363, 0.512, 5.815], [7.78, 2.342, 9.343], [6.498, 7.423, 14.084], [7.773, 0.113, 8.059], [3.321, 0.847, 9.51], [8.379, 9.39, 5.889], [8.391, 5.552, 13.793], [7.14, 9.61, 6.946], [4.124, 10.233, 6.696], [3.674, 7.267, 7.467], [4.443, 3.762, 11.198], [10.28, 2.947, 6.296], [10.1, 7.651, 10.554], [7.071, 6.202, 13.201], [2.373, 1.253, 13.118], [7.811, 2.968, 10.848], [1.53, 6.189, 13.687], [0.056, 8.493, 7.352], [9.87, 8.713, 5.899], [4.895, 2.261, 11.574], [1.229, 1.975, 12.235], [0.1, 9.149, 11.083], [7.804, 4.579, 10.574], [3.698, 7.07, 14.838], [10.202, 2.724, 14.219], [9.252, 5.818, 6.348], [8.962, 2.128, 6.834], [2.699, 8.178, 11.367], [1.058, 5.748, 12.188], [9.746, 4.379, 5.705], [3.961, 7.389, 9.062], [6.796, 8.162, 7.61], [7.65, 5.815, 6.754], [4.055, 0.388, 8.189], [0.745, 3.134, 7.611], [3.93, 1.718, 12.793], [6.316, 5.943, 21.901], [0.975, 6.064, 17.843], [6.28, -0.385, 17.887], [9.78, 4.889, 18.23], [6.315, 2.059, 23.374], [8.097, 7.625, 19.32], [4.565, 3.355, 23.004], [11.077, 1.942, 15.894], [2.816, 2.06, 23.376], [8.066, 8.606, 23.002], [1.066, -0.424, 21.616], [8.065, 2.106, 21.42], [9.862, 8.697, 19.528], [6.318, 7.312, 23.372], [6.315, 9.752, 23.426], [4.543, 0.969, 17.786], [4.563, 2.105, 21.419], [1.037, 2.335, 19.269], [4.565, 8.606, 23.002], [8.163, 8.949, 17.711], [8.063, 3.356, 23.004], [2.851, -0.344, 18.257], [6.286, 8.722, 19.365], [6.323, 3.478, 19.546], [4.565, -0.422, 21.612], [10.889, 3.355, 17.306], [9.813, 5.942, 21.902], [1.069, 7.356, 21.415], [2.778, 8.752, 19.679], [9.864, 0.927, 19.605], [1.066, 8.603, 23.003], [2.806, 0.979, 19.797], [4.566, 4.828, 21.615], [1.434, 1.091, 17.619], [6.275, 0.966, 19.738], [2.815, 5.942, 21.9], [9.823, 6.203, 19.821], [2.635, 4.787, 15.838], [9.828, 3.486, 19.66], [9.816, 7.311, 23.373], [9.815, 9.752, 23.431], [7.976, 2.314, 19.271], [4.34, 8.906, 17.674], [4.613, 6.368, 17.723], [1.066, 2.103, 21.422], [9.737, -0.363, 18.019], [1.075, 7.526, 19.294], [4.577, 2.385, 19.28], [7.922, 0.949, 17.759], [6.316, 0.692, 21.901], [4.566, 7.355, 21.417], [2.815, 4.501, 23.427], [6.315, 4.502, 23.428], [6.349, 4.996, 18.025], [2.815, 0.692, 21.904], [9.817, 2.061, 23.377], [8.064, 3.752, 17.729], [6.332, 6.223, 19.715], [9.812, 4.501, 23.43], [8.064, 4.828, 21.614], [2.854, 6.222, 19.697], [8.069, 7.356, 21.416], [2.815, 7.31, 23.371], [8.068, -0.42, 21.614], [2.816, 9.751, 23.429], [4.513, 7.599, 19.327], [1.064, 3.356, 23.006], [6.521, 2.346, 11.687], [4.672, 3.787, 17.729], [2.661, 3.471, 19.185], [9.817, 0.693, 21.905], [1.063, 4.828, 21.616], [1.391, 8.701, 15.177], [7.565, 3.55, 15.002], [4.515, 2.654, 15.603], [2.159, 1.354, 14.703], [2.122, 10.198, 12.663], [2.924, 5.051, 17.906], [7.885, -0.017, 14.635], [5.173, 9.054, 12.994], [1.111, 9.017, 17.731], [5.376, 7.37, 15.941], [8.907, 7.198, 15.511], [6.179, 9.389, 15.981], [8.249, 6.264, 17.83], [6.392, 5.592, 16.07]]}, "run_times": ["melt and quench of 2 cells with the learned potential PET-MAD, 64 runs (158 atoms): 2,250 to 5,019 s each on 4 vCPUs (AMD EPYC, Intel Xeon).", "r²SCAN relaxation, 125 runs (158 atoms): 89 to 966 s each on 16 vCPUs (AMD EPYC, Intel Xeon).", "HSE06 single point, 4 runs (158 atoms): 521 to 695 s each on 16 vCPUs (AMD EPYC, Intel Xeon)."]}